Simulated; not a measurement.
{"formula": "RbCdBr3", "space_group": "Pnma", "property": "surface energy and band edges", "of": {"face": "(1 0 0)", "termination": "Br, with Rb at 0.41 Å beneath it as cut"}, "method": {"name": "r²SCAN+rVV10 on a slab", "program": "dft"}, "notes": ["The cut breaks 12.2 Rb–Br (3.45 to 3.61 Å) and 6.1 Cd–Br (2.86 Å) bonds per nm², for the two new faces together.", "The slab is bare and stoichiometric. A learned potential (PET-OMat) chose its cut and starting positions, from which r²SCAN+rVV10 relaxed it.", "The remaining notes are on the crystal's structure and ground state.", "The gap of a halide in r²SCAN+rVV10 is typically 25 to 35% too narrow, by our tests."], "caution": "Some of these results are doubtful; see the notes after them.", "structure": {"cell": {"a": 9.397, "b": 4.197, "c": 15.585}, "sites": [["Rb", "4c", 0.0719, 0.25, 0.1733], ["Cd", "4c", 0.3358, 0.25, 0.9433], ["Br", "4c", 0.2133, 0.25, 0.7893], ["Br", "4c", 0.3324, 0.25, 0.5047], ["Br", "4c", 0.4722, 0.25, 0.1031]], "relaxed_in": "r²SCAN+rVV10", "starting_structure": "a calculated one from the Materials Project", "slab": {"atoms": 40, "thickness_A": 18.8, "surface_cell": {"a": 4.2, "b": 15.59, "gamma": 90.0}}}, "values": {"surface_energy_J_per_m2": null, "ionisation_energy_eV": null, "electron_affinity_eV": null}, "ground_state": {"method": "r²SCAN+rVV10", "program": "dft", "energy_above_hull_meV_per_atom": 0, "magnetic_order": "none"}, "notes_on_the_results": {"notes": ["More than 3.5 Å below the face, neighbouring atoms move 0.5 Å against each other as the slab relaxes, so it may no longer be a piece of this crystal. So its figures are unreliable, and none is given as a value.", "The remaining notes are on the crystal's structure and ground state.", "Learned potentials relaxed some other structures of this formula and put them higher, and DFT didn't calculate them, so one may still be lower."], "on_the_method": {"known_error": "None applies, since it gives no value."}}, "run_times": {"this_property": ["The learned potential PET-OMat, first guess at the structure, which DFT may not use (20 atoms): 14 s on 4 vCPUs (AMD EPYC).", "The learned potential PET-OMat, screening and relaxations of candidate slabs, 3 runs (at most 128 atoms): from 35 s (1 face) to 12 min (13 faces) on 16 vCPUs (AMD EPYC), summing to 14 min.", "r²SCAN+rVV10 relaxation in a fixed cell (60 atoms, 2 k-points, cell with vacuum, 5 steps): 5 s on one H100 GPU.", "r²SCAN+rVV10 relaxation in a fixed cell, 7 runs (cell with vacuum): from 12 s (20 atoms, 8 k-points, 5 steps) to 68 s (40 atoms, 8 k-points, 13 steps) on 16 vCPUs, summing to 6.1 min.", "r²SCAN+rVV10 relaxation in a fixed cell (20 atoms, 8 k-points, cell with vacuum, 9 steps): 1.9 min on 4 vCPUs (Intel Xeon Platinum 8259CL).", "r²SCAN+rVV10 single point, 9 runs (cell with vacuum): from 12 s (40 atoms, 3 k-points) to 98 s (100 atoms, 6 k-points) on 16 vCPUs, summing to 5.6 min.", "r²SCAN+rVV10 single point, 7 runs (20 atoms): from 15 s (6 k-points, cell with vacuum) to 36 s (15 k-points, cell with vacuum) on 4 vCPUs, summing to 3.2 min.", "r²SCAN+rVV10 single point with band energies, 4 runs (cell with vacuum): from 49 s (40 atoms, 15 k-points, bands at 21 k-points) to 3.1 min (100 atoms, 6 k-points, bands at 12 k-points) on 16 vCPUs (Intel Xeon), summing to 6.3 min.", "r²SCAN+rVV10 single point with band energies, 2 runs (20 atoms, bands at 1 k-point): 9 s (10 k-points) and 10 s (18 k-points) on 4 vCPUs (Intel Xeon).", "HSE06 single point with band energies (20 atoms, 10 k-points, bands at 3 k-points): 30 s on 16 vCPUs (Intel Xeon).", "HSE06 single point, 4 runs (cell with vacuum): from 31 s (20 atoms, 6 k-points) to 3.0 min (60 atoms, 2 k-points) on 16 vCPUs (Intel Xeon), summing to 6.0 min.", "Together these used 11 vCPU-hours and 5 s of an H100.", "These runs were for 5 cuts of its faces together."]}}